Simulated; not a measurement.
{"formula": "Gd3Zn11", "space_group": "Immm", "property": "surface energy and work function", "of": {"face": "(1 0 0)", "termination": "Gd3Zn11, with Gd3Zn11 at 2.18 Å beneath it as cut"}, "method": {"name": "r²SCAN on a slab", "program": "dft", "known_error": "In our r²SCAN tests on four faces of Fe and Ni, work functions were 0.25 to 1.0 eV too low, and Fe's mean surface energy matched measurement; other magnets' are untested."}, "notes": ["The slab was started in the crystal's magnetic order, and no other was tried at the face.", "The surface stress is rough: in our test on one face of a metal, it went from 0.8 to 1.9 N/m with the mesh and the thickness.", "The moments are sizes, for each element's outermost atoms, however deep those lie. Each is within a sphere whose radius is about 0.4 of its atom's shortest bond, so a change in that bond at the face changes the value by that alone.", "The cut breaks 28.1 Gd–Zn (3.03 to 3.54 Å) and 17.6 Zn–Zn (2.53 to 2.82 Å) bonds per nm², for the two new faces together.", "The slab is bare and stoichiometric. A learned potential (PET-OMat, with Tb for Gd) chose its cut and starting positions, from which r²SCAN relaxed it. A reconstruction may have been missed, and no other thickness was tried.", "The remaining notes are on the crystal's structure and ground state.", "r²SCAN can choose the wrong magnetic order in a metal."], "structure": {"cell": {"a": 4.35, "b": 8.845, "c": 12.878}, "sites": [["Gd", "2a", 0, 0, 0], ["Gd", "4i", 0, 0, 0.2945], ["Zn", "2d", 0.5, 0, 0.5], ["Zn", "4h", 0, 0.1843, 0.5], ["Zn", "8l", 0, 0.2829, 0.1376], ["Zn", "8l", 0, 0.359, 0.3416]], "relaxed_in": "r²SCAN", "starting_structure": "a measured one from the Crystallography Open Database", "slab": {"atoms": 70, "thickness_A": 10.9, "surface_cell": {"a": 8.85, "b": 12.88, "gamma": 90.0}}}, "values": {"surface_energy_J_per_m2": 1.24, "work_function_eV": 4.12, "tensile_surface_stress_averaged_over_directions_N_per_m": 1.6, "outer_atoms_move_out_from_slab_middle_A": {"Gd": {"least": -0.27, "greatest": 0.05}, "Zn": {"least": -0.26, "greatest": 0.16}}, "moment_within_spheres_of_topmost_atoms_μB": {"Gd": 7.27}, "their_moment_within_spheres_in_the_crystal_μB": {"Gd": 7.19}}, "ground_state": {"method": "r²SCAN", "program": "dft", "energy_above_hull_meV_per_atom": 0, "magnetic_order": "ferromagnetic"}, "run_times": {"this_property": ["The learned potential PET-OMat, first guess at the structure, which DFT may not use (14 atoms): 8 s on 4 vCPUs (AMD EPYC).", "The learned potential PET-OMat, screening and relaxations of candidate slabs, 4 runs (at most 96 atoms): from 50 s (1 face) to 5.5 min (13 faces) on 16 vCPUs (AMD EPYC), summing to 9.2 min.", "r²SCAN relaxation in a fixed cell, 4 runs (spin-polarised, cell with vacuum): from 36 s (28 atoms, 45 k-points, 4 steps) to 7.2 min (56 atoms, 25 k-points, 6 steps) on 16 vCPUs, summing to 14 min.", "r²SCAN single point, 8 runs (spin-polarised): from 52 s (28 atoms, 91 k-points, cell with vacuum) to 4.4 min (56 atoms, 49 k-points, cell with vacuum) on 16 vCPUs, summing to 22 min.", "Together these used 12 vCPU-hours.", "These runs were for 4 cuts of its faces together."]}}